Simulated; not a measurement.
{"formula": "Ag3Au12Zn", "space_group": "P4/mmm", "property": "plasma frequency and Fermi velocity", "method": {"name": "r²SCAN", "program": "The DFT code and BoltzTraP2 26.3.1", "known_error": "In our tests on 28 metals, its plasma frequencies missed the measured ones by 13% in the median and were mostly too high, most of all in the magnets Fe and FeSn, at 1.7 and 2.6 times the measured."}, "notes": ["BoltzTraP2 interpolated the bands from 9200 irreducible k-points. The sums over the Fermi surface are at 300 K, without spin–orbit coupling. The plasma frequency is Drude's, unscreened. All electrons are taken to have one mean free path λ, which isn't calculated. Correlations that make electrons heavier are left out."], "structure": {"cell": {"a": 4.097, "c": 16.43}, "sites": [["Ag", "1a", 0, 0, 0], ["Ag", "2g", 0, 0, 0.2519], ["Au", "1c", 0.5, 0.5, 0], ["Au", "1d", 0.5, 0.5, 0.5], ["Au", "2h", 0.5, 0.5, 0.2528], ["Au", "4i", 0, 0.5, 0.1262], ["Au", "4i", 0, 0.5, 0.3796], ["Zn", "1b", 0, 0, 0.5]], "relaxed_in": "r²SCAN", "starting_structure": "a calculated one from the Alexandria database"}, "values": {"plasma_frequency_eV": 7.47, "rms_fermi_velocity_1e5_m_per_s": 11.6, "resistivity_times_mean_free_path_1e-16_ohm_m2": 10.5, "lowest_plasma_frequency_eV": 7.44, "highest_plasma_frequency_eV": 7.48, "resistivity_times_mean_free_path_along_best_axis_1e-16_ohm_m2": 10.4, "resistivity_times_mean_free_path_along_worst_axis_1e-16_ohm_m2": 10.8}, "ground_state": {"method": "r²SCAN", "program": "dft", "energy_above_hull_meV_per_atom": 6, "magnetic_order": "none"}, "notes_on_the_results": {"notes": ["The plasma frequency is 7.48 eV in the ab plane and 7.44 along c, with a root mean square of 7.47. On their own k-mesh, these sums have 0.28 states per eV and atom at the Fermi level.", "The resistivity times λ is 10.4 × 10⁻¹⁶ Ω m² in the ab plane and 10.8 along c, with a harmonic mean of 10.5."]}, "run_times": {"this_property": ["r²SCAN single point with band energies, 36 runs (16 atoms, 196 k-points): from 8 s (bands at 40 k-points) to 2.2 min (bands at 320 k-points) on 16 vCPUs, summing to 29 min.", "BoltzTraP2, band interpolation and Boltzmann transport, 5 runs (16 atoms, 11 bands): from 13 s (90 irreducible k-points) to 22 s (1,248 irreducible k-points) on 4 vCPUs (AMD EPYC), summing to 88 s.", "BoltzTraP2, band interpolation and Boltzmann transport, 2 runs (16 atoms, 11 bands): 66 s (3,312 irreducible k-points) and 7.9 min (9,200 irreducible k-points) on 32 vCPUs.", "Together these used 13 vCPU-hours."]}}